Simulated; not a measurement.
{"title": "A matched pair for the selective deposition of Mo: Mo(CO)₆, with MeSH as the inhibitor, on Mo(110) and on Si₃N₄", "precursor": "Mo(CO)₆ [hexacarbonylmolybdenum]", "inhibitor": "MeSH [methanethiol]", "co-reactant": "H₂ [hydrogen]", "series": ["Selective deposition: Mo(CO)₆ [hexacarbonylmolybdenum], after each inhibitor, on two surfaces. The first is bare Mo(110), and the second is amorphous Si₃N₄ with 4.3 NH₂ and 4.3 NH per nm²"], "method": "Plane-wave PAW DFT, on periodic slabs. Learned potentials quenched any glass and proposed the poses and paths, and r²SCAN+rVV10 refined the lowest, so it gives the structures, bond lengths and charges. The other functionals' energies are single points on those structures, with hybrids only where the slab has a gap. A lower pose or path may exist, and only a few sorts of first reaction were searched. On a layer those were up to three sorts at what is left of the surface, and one attack on the inhibitor.", "known_errors": "Such calculations failed our test of whether they predict a measured selectivity. A kinetic rule, which we fixed beforehand, turned their energies into a call of growth on one surface, on the other, or with no selectivity. It was right for 22 of 50 published cases (44%), where always saying “no selectivity” is right for 25. Of the 25 selective cases it got 6 and had 3 backwards, and it called 9 of the other 25 selective. Where all the functionals agreed it was right for 19 of 38. On 24 further cases it got 11, as does that same guess. This tests the slabs, the energies and that rule together, and says nothing of any one energy's accuracy. The simpler comparisons of rates that are given here weren't tested themselves, and neither they nor the methods' agreement should be read as a forecast of whether or where a film grows. Each surface is one small, ideal patch, which is taken to stay as it is. A rate is that of the most reactive site that was found, however scarce, so a face with few such sites can seem as reactive as one with many. Steps, grain boundaries, dirt, later reactions, the precursor's decomposition in the gas and the growth of nuclei are left out, so a ratio of first steps' rates isn't a film's selectivity. This method's transition states missed our check against measurements: r²SCAN+rVV10 put 18 of 19, mostly of small molecules on silicon and metals, lower against the gas than experiments do, and was off by 0.38 eV on average (76% of their mean size, or 3.7 decades in a rate at 250 °C), and rev-vdW-DF2 by 0.30 eV (59%). A second check judged r²SCAN+rVV10's mean errors by pass marks that we fixed beforehand. Its measurements are mostly of small molecules, and its desorptions mostly of weakly bound ones, near 200 K. The 55 free-energy barriers to desorption from metals were 22% off, mostly too high, which passes, but is no better than guessing one value for all (rev-vdW-DF2 was 30% off, mostly too low, and misses). Without Au and Ag r²SCAN+rVV10's error is 32%, which would miss. The 31 on bare oxides and graphite were 18% off, which passes (rev-vdW-DF2 was 29% off, and misses). The 20 prefactors of desorption were 1.5 decades off, mostly too high, which only just passes, but is no better than guessing one value for all. The 16 free-energy barriers to a first reaction on metals were 26% off, mostly too low, which misses (rev-vdW-DF2 was 26% off, mostly too low, and misses). The 14 free-energy barriers to a layer's decomposition on metals were 51% off, mostly too high, which misses, and is no better than guessing one value for all (rev-vdW-DF2 was 50% off, and misses). The worst was four times too high, in a perfect layer that left its fragments no free site, and 3 more layers gave no value. The 10 chances that a precursor reacts at a collision were 4.2 decades off, too high in 8, which misses, and is no better than guessing one value for all (rev-vdW-DF2 was 4.0 decades off, too high in 8, and misses). About half of those references are our estimates from the dose that saturates a face, whereas the calculation is for its best site. The 12 chances that H₂ or CH₄ reacts at a collision with a metal were 1.6 decades off, too high in 12, which passes (rev-vdW-DF2 was 1.0 decades off, too high in 10, and passes). The 43 full layers' densities were 27% off, which misses. On metals the outcome was right for 42 of 43 molecules that react on heating, and 18 of 27 that leave whole, which misses. Another 5 of its slowest cases hadn't ended. No rate was checked for a precursor of Mo, Ru or Hf, on a native oxide, or for any precursor on a layer. The Si₃N₄ slab isn't in its lowest form. The values here count from the slab as it was prepared, unless they say otherwise.", "definitions": "Energies are electronic ones, in eV, with no zero-point term. A binding energy, a top and a reaction energy count from the surface and the molecule apart, and are negative where they lie lower. A reaction's top is its highest saddle, or what stands in for one, and its products may lie higher still. Its barrier is that top above the whole molecule's bound state, as it's given. No barrier was searched between that state and the gas or a path's start, so the desorption barrier is taken as the binding's size. A reaction's values are those of the site where its path was followed, and its product may lie lower at another. A table of the fastest reaction's rates takes each method's own fastest at each temperature. But on a layer each reaction's way in from the gas was followed too, and gives the top where it's the harder step. A layer's loss counts from the intact layer, with any co-reactant apart. It's that of one of the better-held molecules, so a weaker one may go sooner, and the last ones later. A method that has no value for it is given r²SCAN+rVV10's in the fates. Those and the uptakes are a freshly dosed layer's, before any co-reactant. A star marks what is bound to the surface, and ·H a molecule or ligand that has taken up a hydrogen.", "rates": {"about": "Rates are by transition-state theory, from each named method's energies on r²SCAN+rVV10's structures, with a value for each temperature. The spread is the range of the methods' logarithms. rev-vdW-DF2 and optB88-vdW are close kin, so their agreement shows little. Gases are ideal, with their translation, rigid rotation, symmetry number and spin. Calculated vibrations are r²SCAN+rVV10's harmonic ones, of the whole molecule and of the surface's light atoms that it engages. A small imaginary one counts as real, and any under 50 cm⁻¹ is raised to that. Vibrations from the clean face are r²SCAN+rVV10's harmonic ones for the same sort of state without the inhibitor, so they leave out any entropy that crowding takes. Estimated vibrations come from a rule of ours, which turns a gas's rigid motions into soft vibrations and is fitted to calculated ones, so their prefactors are only typical ones. On 919 calculated states, most of them outside that fit, it misses the free energy's thermal part by 12% on average (about 13-fold in a rate at 280 °C), and by far more with bulky ligands, so it's shifted to match a like calculated state where there is one. For a bulky precursor that is bonded or reacting on an insulator's layer, that shift instead comes from fits of ours to how tightly its structure is held, made on about 4,000 calculated states. With each face left out in turn, they miss those states' thermal part by 5% on average (about threefold in a rate at 250 °C). They're less sure in the most crowded states, and at a top that is no saddle. On a conductor's layer the same fits are used, and are less sure, since they were made on insulators. They're corrected there by half of their mean miss on the clean face, for that precursor or else for others. Every site is taken to cover 0.2 nm², to match the calculated one, to ignore its neighbours and to trap each molecule that strikes it while it's empty. Desorption follows from that by detailed balance. “At once” marks a constant over kT/h, about 10¹³ s⁻¹, where this theory fails and no spread is given. A reaction's rate is how fast an unreacted site is converted for good, if that were its only reaction. A product can fall back until its by-product leaves, or until a further step uses it up, which is assumed to take a second. Only the time that a site spends unreacted is counted, so a rate can exceed that step's. A reaction with no barrier, whose product lies below the bound molecule, is taken straight from the gas, with no wait as that molecule, so its rate is an upper limit. A layer's group that leaves as a molecule counts as lost only once it's in the gas. An H atom that splits off an arriving molecule on a metal is assumed not to return. The rate includes the wait for a molecule, so it can't exceed the collisions, and methods that all reach that limit may still differ on the barrier. Tunnelling, other conformers and a weakly bound molecule's free gliding are left out, so the spread isn't the whole error. These are single steps on an ideal face, and not rates of growth.", "celsius": [150, 250, 350], "pressures_Pa": {"precursor": 10, "inhibitor": 100, "co-reactant": 100}}, "surfaces": {"Mo(110)": {"is": "bare Mo(110)", "work_function_eV": {"r²SCAN+rVV10": 4.74}}, "Si₃N₄": {"is": "amorphous Si₃N₄ with 4.3 NH₂ and 4.3 NH per nm²", "note": "This is one patch of 1.2 nm² of one glass, whose sites differ from each other and from other patches'. Its top has tetrahedra that share an edge, which may be unusually reactive.", "slab's_band_edges_from_the_vacuum_eV": {"r²SCAN+rVV10": {"highest_filled": -4.53, "lowest_empty": -0.76}, "HSE06-D3(BJ)": {"highest_filled": -5.15, "lowest_empty": -0.75}}}}, "precursor_on_the_clean_surfaces": {"Mo(110)": {"doubts": ["Some of these results are doubtful; see the notes after them."], "whole_molecule": {"held_by": "9 bonds between its C and the face's Mo, 4 bonds between its Mo and the face's Mo and 5 bonds between its O and the face's Mo", "shortest_distances_Å": {"its C to the face's Mo": 2.02, "its Mo to the face's Mo": 2.69, "its O to the face's Mo": 2.12}, "its_most_stretched_bond": "Mo–C, by 22%", "bader_charge_of_the_bound_molecule_e": -3.18, "binding_energy_eV": {"r²SCAN+rVV10": -5.35, "rev-vdW-DF2": -4.77, "optB88-vdW": -4.51, "spread": "0.84 eV (16%)"}, "vibrations": "calculated", "desorption": {"log10_prefactor_per_second_at_250_C": 20.0, "log10_rate_constant_per_second": {"r²SCAN+rVV10": [-44.3, -32.0, -23.7], "rev-vdW-DF2": [-37.4, -26.4, -19.0], "optB88-vdW": [-34.3, -23.9, -16.9], "spread": [10.0, 8.1, 6.8]}}}, "fastest_reaction_by_r²SCAN+rVV10_at_250_C": {"equation": "Mo(CO)₆ → Mo(CO)₅* + CO*", "doubts": ["Some of these results are doubtful; see the notes after them."], "sort": "scission of its Mo–CO bond", "lengths_at_its_top_Å": {"Mo–C, parting": 2.7}, "bader_charge_of_the_gas's_atoms_at_its_end_e": -3.06, "reaction_energy_eV": {"r²SCAN+rVV10": -5.92, "rev-vdW-DF2": -5.3, "optB88-vdW": -5.03, "spread": "0.89 eV (15%)"}, "vibrations": "calculated", "log10_prefactor_per_second_at_250_C": 12.5, "notes_on_the_results": {"doubts": ["One of its bonds parts where no saddle was located, so its saddle is that of another stage.", "Its reaction energy is that of a lower form of the product, to which no way was calculated."]}}, "notes_on_the_results": {"doubts": ["The bound molecule has a bond far longer than in the gas (Mo–C, by 22%), so it's only loosely called whole."]}}, "Si₃N₄": {"whole_molecule": {"held_by": "1 hydrogen bond between its O and the face's H", "shortest_distances_Å": {"its O to the face's H": 2.25}, "bader_charge_of_the_bound_molecule_e": -0.04, "binding_energy_eV": {"r²SCAN+rVV10": -0.55, "rev-vdW-DF2": -0.41, "optB88-vdW": -0.62, "HSE06-D3(BJ)": -0.67, "ωB97M-V": -0.6, "spread": "0.26 eV (47%)"}, "vibrations": "calculated", "desorption": {"log10_prefactor_per_second_at_250_C": 16.8, "log10_rate_constant_per_second": {"r²SCAN+rVV10": [11.6, 12.6, "at once"], "rev-vdW-DF2": ["at once", "at once", "at once"], "optB88-vdW": [10.7, 11.9, 12.7], "HSE06-D3(BJ)": [10.1, 11.4, 12.3], "ωB97M-V": [10.9, 12.1, 12.8]}}}, "fastest_reaction_by_r²SCAN+rVV10_at_250_C": {"equation": "Mo(CO)₆ → Mo(CO)₅* + CO", "sort": "loss of its CO to the gas", "lengths_at_its_top_Å": {"Mo–C, parting": 2.66, "Mo–N, forming": 2.89}, "reaction_energy_with_the_by_product_in_the_gas_eV": {"r²SCAN+rVV10": -0.04, "rev-vdW-DF2": 0.04, "optB88-vdW": -0.15, "HSE06-D3(BJ)": -0.2, "ωB97M-V": -0.19, "spread": "0.24 eV"}, "desorption_barrier_of_the_by_product_eV": {"r²SCAN+rVV10": 0.32, "rev-vdW-DF2": 0.29, "optB88-vdW": 0.37, "HSE06-D3(BJ)": 0.35, "ωB97M-V": 0.32, "spread": "0.08 eV (25%)"}, "vibrations": "calculated", "log10_prefactor_per_second_at_250_C": 12.6}, "other_reactions": [{"equation": "Mo(CO)₆ → MoC₆O₆(NH₂)*, with what it took from the face in brackets", "doubts": ["Some of these results are doubtful; see the notes after them."], "r²SCAN+rVV10": {"reaction_energy_eV": -0.6}, "notes_on_the_results": {"doubts": ["Its reaction energy is that of a lower form of the product, to which no way was calculated."]}}]}}, "inhibitor_on_the_clean_surfaces": {"Mo(110)": {"whole_molecule": {"held_by": "2 bonds between its S and the face's Mo", "shortest_distances_Å": {"its S to the face's Mo": 2.43}, "bader_charge_of_the_bound_molecule_e": -0.2, "binding_energy_eV": {"r²SCAN+rVV10": -1.8, "rev-vdW-DF2": -1.63, "optB88-vdW": -1.57, "spread": "0.23 eV (13%)"}, "vibrations": "calculated", "desorption": {"log10_prefactor_per_second_at_250_C": 17.2, "log10_rate_constant_per_second": {"r²SCAN+rVV10": [-3.1, 0.8, 3.4], "rev-vdW-DF2": [-1.1, 2.4, 4.8], "optB88-vdW": [-0.4, 3.0, 5.2], "spread": [2.7, 2.2, 1.8]}}}, "fastest_reaction_by_r²SCAN+rVV10_at_250_C": {"equation": "MeSH → CH₃S* + H*", "doubts": ["Some of these results are doubtful; see the notes after them."], "sort": "a reaction in which its S–H bond parts", "bader_charge_of_the_gas's_atoms_at_its_end_e": -1.07, "vibrations": "calculated", "notes_on_the_results": {"doubts": ["No barrier was found on the path to its product, so its rate is an upper limit."]}}, "other_reactions": [{"equation": "MeSH → SMe* + H*, by S–H scission"}, {"equation": "MeSH → CH₃S* + H*, by C–H scission", "doubts": ["Some of these results are doubtful; see the notes after them."], "notes_on_the_results": {"doubts": ["Its reaction energy is that of a lower form of the product, to which no way was calculated."]}}]}, "Si₃N₄": {"whole_molecule": {"held_by": "1 hydrogen bond between its H and the face's N and 1 hydrogen bond between its S and the face's H", "shortest_distances_Å": {"its H to the face's N": 1.98, "its S to the face's H": 2.46}, "bader_charge_of_the_bound_molecule_e": -0.04, "binding_energy_eV": {"r²SCAN+rVV10": -0.61, "rev-vdW-DF2": -0.58, "optB88-vdW": -0.67, "HSE06-D3(BJ)": -0.7, "ωB97M-V": -0.57, "spread": "0.13 eV (21%)"}, "vibrations": "calculated", "desorption": {"log10_prefactor_per_second_at_250_C": 16.0, "log10_rate_constant_per_second": {"r²SCAN+rVV10": [9.8, 11.0, 11.8], "rev-vdW-DF2": [10.3, 11.4, 12.1], "optB88-vdW": [9.2, 10.5, 11.3], "HSE06-D3(BJ)": [8.8, 10.2, 11.1], "ωB97M-V": [10.3, 11.4, 12.1], "spread": [1.5, 1.2, 1.0]}}}, "fastest_reaction_by_r²SCAN+rVV10_at_250_C": {"equation": "NH₂* + MeSH → SMe* + NH₃", "sort": "condensation of its S–H with the face's N–H group", "lengths_at_its_top_Å": {"S–H, parting": 2.28, "H–N, forming": 1.03, "Si–S, forming": 2.82}, "desorption_barrier_of_the_by_product_eV": {"r²SCAN+rVV10": 0.56, "rev-vdW-DF2": 0.53, "optB88-vdW": 0.58, "HSE06-D3(BJ)": 0.58, "ωB97M-V": 0.57, "spread": "0.05 eV (9%)"}, "vibrations": "calculated", "log10_prefactor_per_second_at_250_C": 11.8}, "other_reactions": [{"equation": "MeSH → SMe* + H*, by S–H scission, opening one of the face's Si–N bonds", "notes_on_the_results": {"doubts": ["At 250 °C its product mostly falls back."]}}]}}, "inhibitor_layers": {"Mo(110)": {"form": "a layer of CH₃S from MeSH, held by S–Mo bonds (MeSH → CH₃S* + ½ H₂)", "doubts": ["Some of these results are doubtful; see the notes after them."], "height_Å": 4.2, "bonds_to_the_face": {"S–Mo": {"for_each_molecule": 2.8, "mean_Å": 2.46}}, "share_of_the_face_hidden_from_above": 0.98, "widest_opening_from_above_Å": 0.6, "widest_opening_with_one_missing_Å": 1.2, "energy_of_adding_the_first_eV": {"r²SCAN+rVV10": -2.74, "rev-vdW-DF2": -2.56, "optB88-vdW": -2.5, "spread": "0.24 eV (9%)"}, "loss_by_heat": {"equation": "CH₃S* → CH₃* + S*", "doubts": ["Some of these results are doubtful; see the notes after them."], "reaction_energy_eV": {"r²SCAN+rVV10": -0.16, "rev-vdW-DF2": -0.2, "optB88-vdW": -0.18, "spread": "0.04 eV (25%)"}, "vibrations": "calculated and estimated", "log10_rate_of_crossing_its_top_per_molecule_per_second": {"r²SCAN+rVV10": [4.9, 6.5, 7.5], "rev-vdW-DF2": [6.0, 7.3, 8.3], "optB88-vdW": [5.5, 7.0, 7.9], "spread": [1.1, 0.8, 0.8]}, "notes_on_the_results": {"doubts": ["By r²SCAN+rVV10 at 250 °C its product mostly falls back, so its rate of crossing is an upper limit on its decomposing by this path.", "In CH₃S* → CH₃* + S* nothing was followed to the gas. Its products lie where the path ended, which may be far above their lowest places. So the molecule may decompose nearly as fast as it crosses that top."]}}, "loss_by_H₂": {"equation": "CH₃S* + H₂ → MeSH + H*", "doubts": ["Some of these results are doubtful; see the notes after them."], "reaction_energy_with_the_by_product_in_the_gas_eV": {"r²SCAN+rVV10": 1.38, "rev-vdW-DF2": 1.26, "optB88-vdW": 1.24, "spread": "0.14 eV (10%)"}, "the_same_with_the_product_settled_to_a_lower_form_which_the_rates_do_not_use_eV": {"r²SCAN+rVV10": 0.88, "rev-vdW-DF2": 0.77, "optB88-vdW": 0.75, "spread": "0.13 eV (15%)"}, "vibrations": "calculated", "log10_rate_per_molecule_per_second": {"r²SCAN+rVV10": [-8.5, -6.2, -4.7], "rev-vdW-DF2": [-8.7, -6.5, -4.9], "optB88-vdW": [-9.4, -7.0, -5.4], "spread": [0.9, 0.8, 0.7]}, "notes_on_the_results": {"doubts": ["The layer is crowded, in that its weakest molecule gains 1.2 eV less than a lone one in r²SCAN+rVV10. Any one molecule's loss can relieve that, so a fast loss may only thin the layer."]}}, "notes_on_the_results": {"doubts": ["The program warned of the cell with 7 molecules (density in vacuum).", "The program warned of the cell with 8 molecules (density in vacuum).", "The program warned of the cell with 10 molecules (density in vacuum).", "The program warned of the cell with 11 molecules (density in vacuum).", "The program warned of the cell with 12 molecules (density in vacuum).", "The program warned of the cell with 13 molecules (density in vacuum).", "The program warned of the layer with a hole (density in vacuum)."]}}, "Si₃N₄": {"form": "a layer of CH₃S from MeSH, held by S–Si bonds, in place of some of the face's NH₂ (MeSH + NH₂* → CH₃S* + NH₃)", "molecules_in_the_cell": 4, "molecules_per_nm2": 3.4, "height_Å": 2.1, "bonds_to_the_face": {"S–Si": {"for_each_molecule": 1.0, "mean_Å": 2.16}}, "share_of_the_face_hidden_from_above": 0.61, "widest_opening_from_above_Å": 3.7, "widest_opening_with_one_missing_Å": 5.1, "face's_protons_left_in_the_cell": {"N–H": 7}, "energy_of_adding_the_first_eV": {"r²SCAN+rVV10": -0.2, "rev-vdW-DF2": -0.24, "optB88-vdW": -0.26, "HSE06-D3(BJ)": -0.36, "ωB97M-V": -0.22, "spread": "0.16 eV (80%)"}, "notes_on_the_results": {"doubts": ["By r²SCAN+rVV10 this form wouldn't be taken up in 100 s at 100 Pa and then stay for a second, between 100 and 300 °C, so the layer may not form."]}}}, "precursor_on_a_full_layer": {"Si₃N₄": "It wasn't calculated, since this layer isn't shown to stay at any of these temperatures, by any of the methods."}, "precursor_on_a_layer_with_one_molecule_missing": {"Mo(110)": {"note": "These take the layer as given, though r²SCAN+rVV10 doesn't show it to stay at 150 or 250 or 350 °C.", "cell": "1.54 nm², with 143 atoms in the slab and its layer, 2×2 k-points and a cutoff of 540 eV", "whole_molecule": {"held_by": "no bond or hydrogen bond, going by distances", "shortest_distances_Å": {"its C to an inhibitor's H": 2.62}, "height_of_its_Mo_above_the_undisturbed_layer's_highest_heavy_atom_Å": 3.0, "bader_charge_of_the_bound_molecule_e": -0.14, "binding_energy_eV": {"r²SCAN+rVV10": -0.49, "rev-vdW-DF2": -0.33, "optB88-vdW": -0.61, "spread": "0.28 eV (57%)"}, "vibrations": "estimated", "desorption": {"log10_prefactor_per_second_at_250_C": 16.4, "log10_rate_constant_per_second": {"r²SCAN+rVV10": [12.0, 12.8, "at once"], "rev-vdW-DF2": ["at once", "at once", "at once"], "optB88-vdW": [10.5, 11.7, 12.4]}}}, "other_reactions": [{"doubts": ["Its top is a structure with a sum of its reacting bonds' lengths held where, in DFT's own scan along that, the force on its spring changed sign.", "Some of these results are doubtful; see the notes after them."], "notes_on_the_results": {"doubts": ["Its top is a constrained structure, and no saddle.", "The search moved inhibitors by up to 1.9 Å across the face, and the energies include that. No barrier to those moves was calculated, so the layer may block more than this shows.", "Other bonds changed too, or an inhibitor was pushed up, and the energies include that."]}}]}, "Si₃N₄": "It wasn't calculated, since this layer isn't shown to stay at any of these temperatures, by any of the methods."}, "comparison": {"about": "These are calculated steps on ideal slabs, and no forecast of whether or where a film grows, even where the methods agree. A rule that we built on such steps called 22 of 50 published cases of selective deposition rightly (44%), where always saying “no selectivity” gets 25. What follows comes from the same states as the rates above. The precursor's uptake is how often an empty site gains it for at least a second. Where the bound molecule stays that long, every collision is assumed to count, less any that a calculated saddle before that state turns back. Otherwise it's the collisions times the chance of its likeliest reaction that leaves its central atom there. It has a range where a product can fall back or carry that atom off, or where the whole molecule, if it ignored its neighbours, would fill most sites but leaves within a second, as the further step that uses that state up takes a second or no time. Where r²SCAN+rVV10 has a by-product leave within that second, its calculated exit is the further step, and gives no range. By our own criterion the inhibitor stays where a lone molecule takes the layer's form within 100 s at 100 Pa, and then can't return to the gas within a second. A form that loses an H to a metal, or an acidic one to a bare metallic nitride's N or a metal's adsorbed O (whose hop to the metal is assumed), stays instead unless it's over 0.2 eV uphill in free energy, with that H adsorbed or gone as H₂ at 0.1 Pa, and always where we lack the H's energy. The layer is then taken to be complete, unless heat removes one of its molecules, or takes one over the top of a scission on a metal (other than a β hydrogen's), within a second, which may only thin it, and the precursor then has no rate. Nor has it where a form that wouldn't last crosses such a top, or loses one of two fragments other than H, sooner than it returns to the gas. Otherwise, where no form stays the surface is taken to be clean, though a few molecules may still break there, and where only another form does, whose layer wasn't calculated, the precursor has no rate. A layer is full by our own cut-off on what a further molecule gains, and a missing molecule's site is as it was before the inhibitor came. Further bonds, cross-links and reactions of a molecule's leftover ligands are left out, and only a few sorts of loss were searched. A form that has given off a by-product is assumed not to return, though on a hydroxylated oxide it might, by taking a neighbouring OH's proton.", "the_inhibitor's_fate": {"Mo(110)": {"r²SCAN+rVV10": ["thins or decomposes", "thins or decomposes", "thins or decomposes"], "rev-vdW-DF2": ["thins or decomposes", "thins or decomposes", "thins or decomposes"], "optB88-vdW": ["thins or decomposes", "thins or decomposes", "thins or decomposes"]}, "Si₃N₄": {"r²SCAN+rVV10": ["reacts too slowly to stay", "reacts too slowly to stay", "reacts too slowly to stay"], "rev-vdW-DF2": ["reacts too slowly to stay", "reacts too slowly to stay", "reacts too slowly to stay"], "optB88-vdW": ["reacts too slowly to stay", "reacts too slowly to stay", "reacts too slowly to stay"], "HSE06-D3(BJ)": ["reacts too slowly to stay", "reacts too slowly to stay", "reacts too slowly to stay"], "ωB97M-V": ["reacts too slowly to stay", "reacts too slowly to stay", "reacts too slowly to stay"]}}, "log10_of_the_precursor's_uptake_on_Mo(110)_over_that_on_Si₃N₄": {"without the inhibitor": {"r²SCAN+rVV10": [11.8, 10.3, 9.3], "rev-vdW-DF2": [13.2, 11.5, 10.3], "optB88-vdW": [10.4, 9.2, 8.4], "spread": [2.8, 2.3, 1.9]}}, "at_250_C": {"the inhibitor": "By r²SCAN+rVV10, on Mo(110) the inhibitor thins or decomposes, and on Si₃N₄ it reacts too slowly to stay. On Mo(110) heat breaks up a better-held molecule of the layer in very roughly 10^-6 s (CH₃S* → CH₃* + S*, -0.2 eV), though its fragments may rejoin. What that leaves can differ from the calculated gap.", "without the inhibitor": "By r²SCAN+rVV10, on Mo(110) the precursor binds by 5.4 eV and stays, and is assumed to be taken up at every collision, which is an upper limit, as any barrier on its way in is left out. On Mo(110) its bound state already has a bond far longer than in the gas, and so is partly reacted. On Si₃N₄ the precursor is taken up by reacting (Mo(CO)₆ → Mo(CO)₅* + CO), at about 10^-6 s⁻¹. Its calculated uptake is at least tenfold faster on Mo(110) by all 3 methods."}}, "run_times": {"about": "Measured hours of all the calculations that this pair draws on, most of which other records share. A card is a GPU.", "programs": ["dft", "dft", "PET-MAD-S 1.6.0", "simple-dftd3 1.7"], "r²SCAN+rVV10": {"core_hours": 1033.88}, "rev-vdW-DF2": {"core_hours": 175.61}, "optB88-vdW": {"core_hours": 162.84}, "HSE06-D3(BJ)": {"core_hours": 11.9, "card_hours": 0.09}, "ωB97M-V": {"core_hours": 23.86, "card_hours": 0.15}, "searches, and other runs": {"core_hours": 460.56, "card_hours": 0.27}}}